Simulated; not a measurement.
{"formula": "MoS2", "space_group": "P6_3/mmc", "property": "point defect", "of": {"defect": "Hf on Mo's site"}, "method": {"name": "HSE06 supercell at one k-point, with the atoms relaxed from where r²SCAN+rVV10 left them after a search in PBEsol, and corrected for its size, with r²SCAN+rVV10's changes of energy in a larger supercell of 114 atoms", "program": "VASP 6.6.1, with our DFT code for the band gap and the permittivities, and pydefect 0.10.1 for the correction", "known_error": "Twelve levels of V to Ni in five semiconductors, none an oxide or halide, lay 0.2 eV too near the valence band on average and up to 0.75; those tests had no larger supercell, no relaxation in the hybrid and no 4d or 5d guest. This method failed a later check on impurities of many sorts, though it would have passed without the cases in Ge. It missed 11 of 52 measured levels, and we allowed at most a fifth. With each missed one put at a band edge, it was off by 17% of the gap on average, and a guess of mid-gap by 24%. That leaves out 54 more, which it hadn't settled or hadn't been run for. Of the 33 in hosts other than Ge it missed 2, and was off by 9%, against that guess's 24%."}, "notes": ["Charges from +2 to −2 were calculated, in a supercell of 54 atoms whose images lie 9.5 Å apart. There, at one mean-value k-point, away from Γ, VASP relaxed 19 defect structures with PBEsol, and then, with r²SCAN+rVV10, the best at each charge that the defect held. A relaxation stops, often at its first step in the second functional, once it is predicted to gain under 4 meV more in the first or 8 meV in the second, and that gain is counted. One that runs out of steps may have up to 50 meV left. The size correction (after Kumagai and Oba) uses a static permittivity of 5.8 to 14.8 by axis.", "Where Hf has a partly filled d or f shell, its levels are less sure, since its starting structures and spins come from semilocal functionals, and a hybrid too can misplace such a shell.", "Each charge's spin was chosen at a k-point that splits degenerate levels, and in PBEsol unless another came close there, so a higher one may be the true one. An electron that might trap itself beside it wasn't sought. Only the nearest neighbours are listed, so longer bonds may be left out.", "Spin–orbit coupling is left out, though it is strong in the 5d shell of Hf, so any level or spin that involves that shell is less sure."], "caution": "The crystal's structure or ground state is in some doubt; see the notes after the results.", "structure": {"cell": {"a": 3.173, "c": 12.435}, "sites": [["Mo", "2c", "1/3", "2/3", 0.25], ["S", "4f", "1/3", "2/3", 0.6249]], "relaxed_in": "r²SCAN+rVV10", "starting_structure": "a measured one from the Crystallography Open Database"}, "values": {"host_band_gap_eV": 1.45, "stable_charges": [0, -1, -2], "transition_levels": [{"charges": "0/-1", "above_valence_band_eV": 0.26, "below_conduction_band_eV": 1.2}, {"charges": "-1/-2", "above_valence_band_eV": 0.79, "below_conduction_band_eV": 0.67}], "capture_of_a_carrier": {"charge_before": -2, "captures": "hole", "zero_phonon_line_eV": 0.79, "relaxation_energy_eV": 0.02, "mean_phonon_energy_meV": null, "huang_rhys_factor": null, "classical_barrier_to_nonradiative_capture_eV": null, "emission_peak_if_radiative_eV": 0.77, "emission_width_at_300_K_eV": 0.07}}, "ground_state": {"method": "r²SCAN+rVV10", "program": "our DFT code", "energy_above_hull_meV_per_atom": 0, "magnetic_order": "none"}, "notes_on_the_results": {"notes": ["VASP then relaxed the perfect cell and four of the defect's structures in HSE06, on the same lattice but without dispersion forces. The perfect cell's atoms moved by up to 0.02 Å, which gained 0.19 eV, and the defect's structures were given the same moves beforehand. The valence-band top is the perfect cell's highest level, moved by r²SCAN's step from its k-point to the true top. The gap of 1.45 eV is HSE06's by our DFT code on r²SCAN's structure, less the 0.02 eV by which relaxing narrowed it at the cell's k-point.", "With r²SCAN+rVV10, VASP also relaxed the states that are stable or nearly so in a larger supercell, of 114 atoms whose images lie 13.8 Å apart, and corrected them likewise. That changed their energies by −0.13 eV at 0, −0.14 eV at −1 and −0.18 eV at −2. HSE06 wasn't run in that cell, and its energies at those charges are given the same changes.", "As the Fermi level rises through the gap, the defect's charge goes from 0 to −1, then −2. (0/−1) lies 0.26 eV above the valence-band top and 1.20 eV below the conduction-band bottom. (−1/−2) lies 0.79 eV above the valence-band top and 0.67 eV below the conduction-band bottom. No positive state was found to be stable in the gap (though the crossing (+1/0) lies only 0.43 eV inside the valence band).", "Counting from the valence-band top, the study from r²SCAN+rVV10's energies, in HSE06's gap of 1.47 eV on r²SCAN's structure, has (0/−1) at 0.35 eV; (−1/−2) at 0.78 eV.", "At a charge of 0, it has 6 S at 2.47 Å, where Mo had 6 S at 2.39 Å. At a charge of −1, with one unpaired electron and 81% of the atoms' spin on six Mo and one Hf, it has 6 S at 2.47 Å, where Mo had 6 S at 2.39 Å. At a charge of −2, it has 6 S at 2.47 Å, where Mo had 6 S at 2.39 Å.", "The defect's own relaxation in HSE06 gained 0.00 eV at +1, 0.00 eV at 0, 0.00 eV at −1 and 0.00 eV at −2.", "At a charge of −2 the defect can capture a hole from the valence-band top, which frees 0.79 eV. The atoms then move, by 0.3 amu^½ Å in mass-weighted distance, and give 0.02 eV to phonons, so the emission peaks at 0.77 eV. They relax too little within the cell for the phonons' energy to be told from noise, but by a classical estimate the band is 0.07 eV wide at half its height at 300 K. As it came, that energy is 45 meV, for a Huang–Rhys factor of 0.4, which is only for information. The two states' parabolas cross 9.3 eV up, which is the classical barrier to capture without light. Any error in HSE06's gap passes into these energies. This isn't the light of a transition within Hf's own d or f shells, which wasn't calculated. With so little relaxation the barrier can't be told from noise either. In our one test, HSE06 put the emission of C in GaN 0.6 eV too low.", "The functionals r²SCAN+rVV10, HSE06 and DD-RSH-CAM agree that this defect can turn negative (an acceptor level), and that it is stable at a charge of 0, −1 and −2. A level counts here however deep it is, and needn't dope the crystal. Of the levels that can be compared, (0/−1) differs most: r²SCAN+rVV10, HSE06 and DD-RSH-CAM put it 24%, 18% and 19% of the way up their gaps, and differ by 6% of the gap. These results aren't independent: each hybrid starts from r²SCAN+rVV10's structures and spins and tries no other charge, and r²SCAN+rVV10 takes HSE06's band edges.", "Across a series of dopants on Mo's site in this crystal, r²SCAN+rVV10, HSE06 and DD-RSH-CAM agree on the trend of the levels that all three give as values. Among 20 dopants, 224 pairs of those levels have the same charges and lie at least 5% of the gap apart in some functional, and all three put 224 of these pairs in the same order. That leaves out any level that one of them doesn't settle, on which they may agree less. On whether a dopant can turn positive, negative, both or neither anywhere in the gap, they agree for 19 of the 20 whose stable charges all three give.", "The remaining notes are on the crystal's structure and ground state.", "At its size, the gap in r²SCAN+rVV10 is typically 20 to 40% too narrow, by our tests, and can be under half the real one."]}, "run_times": {"this_property": ["Our DFT code, r²SCAN single point, 2 runs (6 atoms): 4 s (98 k-points) and 9 s (432 k-points) on 4 vCPUs (Intel Xeon).", "Our DFT code, r²SCAN single point with band energies, 4 runs (6 atoms): from 7 s (98 k-points, bands at 8 k-points) to 11 s (98 k-points, bands at 79 k-points) on 4 vCPUs (Intel Xeon), summing to 34 s.", "Our DFT code, HSE06 single point with band energies (6 atoms, 243 k-points, bands at 4 k-points): 47 s on 16 vCPUs (Intel Xeon).", "Our DFT code, r²SCAN DFPT Γ-point phonons, permittivity and Born charges with their ground state (6 atoms, 243 k-points, further k-points of its own for the field's response): 12 s on 16 vCPUs (Intel Xeon).", "pydefect, finite-size charge corrections, 25 runs: 1 to 4 s each on 4 vCPUs (AMD EPYC), summing to 57 s.", "Its runs, timed or not, include those on the perfect crystal, and the semilocal search for the defect's structures."]}}